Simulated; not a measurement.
{"series": "Core levels after adsorption of EtI on the close-packed faces of bare metals", "what_changes": "the metal", "about": "These values are gathered from the members' own records, and the series may have further members that aren't given here. A pair of members is compared in the methods that have both. The methods disagree on it if two put it in opposite orders, each by more than any stated margin, and it's otherwise too close to tell if one is within that margin. Signs are counted likewise. A percentage is null where the mean size is within the margin. Agreement between methods doesn't show that they're right.", "quantities": [{"quantity": "I 3d5/2 binding energy from the Fermi level, in eV", "methods_and_checks": ["Plane-wave PAW DFT in VASP 6.6.1, as the difference of total energies with and without a core hole, corrected on a surface for the hole's periodic images. Each functional takes the same structure, which r²SCAN+rVV10 in our DFT code relaxed, mostly from a learned potential's proposal. Each element's binding energies are tied to one measured line, so the functionals' agreement on their size shows little, and it's their changes between members that test them. The runs have a frozen core, and on our test molecules r²SCAN's 2p shifts of Al, Si, P and S were on average 6 to 7% larger than all-electron PySCF's, by up to 0.6 eV, and some metals' were off by as large a share or more. A small shift whose initial- and final-state parts nearly cancel can be off by a larger one. A member with unlike atoms of an element gives the sort that its note names. Unless the quantity names an element, that atom can be of another element from one member to the next, as the one that binds comes first. Outside metals each face has its own zero, its vacuum level, so a change of binding energy between faces includes that of their potentials, and spectra wouldn't show it as it stands. Members can differ in their site and coverage, and their own records have the known errors."], "members": [{"member": "bare Co(0001)", "note": "3d5/2 of I in EtI, bonded to C, and to 2 Co of the surface; its sort is unchecked against measurements", "r²SCAN": 620.62, "RPBE": 620.56, "PBEsol": 620.53}, {"member": "bare Cu(111)", "note": "3d5/2 of I in EtI, bonded to C, and to 2 Cu of the surface; its sort is unchecked against measurements", "r²SCAN": 620.47, "RPBE": 620.45, "PBEsol": 620.41}, {"member": "bare Mo(110)", "note": "3d5/2 of I in EtI, bonded to C, and to 3 Mo of the surface; its sort is unchecked against measurements", "r²SCAN": 620.62, "RPBE": 620.62, "PBEsol": 620.6}, {"member": "bare Ru(0001)", "note": "3d5/2 of I in EtI, bonded to C, and to 3 Ru of the surface; its sort is unchecked against measurements", "r²SCAN": 620.66, "RPBE": 620.64, "PBEsol": 620.62}, {"member": "bare W(110)", "note": "3d5/2 of I in EtI, bonded to C, and to 2 W of the surface; its sort is unchecked against measurements", "r²SCAN": 620.8, "RPBE": 620.8, "PBEsol": 620.78}], "agreement": {"margin": 0.1, "all methods": {"on_each_member's_sign": {"agree": 5, "disagree": 0}, "on_each_pair's_order": {"agree": 7, "disagree": 0, "too_close_to_tell": 3}}, "RPBE against r²SCAN": {"on_each_member's_sign": {"agree": 5, "disagree": 0}, "on_each_pair's_order": {"agree": 7, "disagree": 0, "too_close_to_tell": 3}, "mean_difference": -0.02, "mean_absolute_difference_as_percent_of_the_mean_size": 0.0, "mean_absolute_difference_in_changes_between_members_as_percent_of_their_mean_size": 20.0}, "PBEsol against r²SCAN": {"on_each_member's_sign": {"agree": 5, "disagree": 0}, "on_each_pair's_order": {"agree": 7, "disagree": 0, "too_close_to_tell": 3}, "mean_difference": -0.046, "mean_absolute_difference_as_percent_of_the_mean_size": 0.0, "mean_absolute_difference_in_changes_between_members_as_percent_of_their_mean_size": 25.7}}}, {"quantity": "shift from free EtI's I bonded to C, in eV", "methods_and_checks": ["Plane-wave PAW DFT in VASP 6.6.1, as the difference of total energies with and without a core hole, corrected on a surface for the hole's periodic images. Each functional takes the same structure, which r²SCAN+rVV10 in our DFT code relaxed, mostly from a learned potential's proposal. Each element's binding energies are tied to one measured line, so the functionals' agreement on their size shows little, and it's their changes between members that test them. The runs have a frozen core, and on our test molecules r²SCAN's 2p shifts of Al, Si, P and S were on average 6 to 7% larger than all-electron PySCF's, by up to 0.6 eV, and some metals' were off by as large a share or more. A small shift whose initial- and final-state parts nearly cancel can be off by a larger one. A member with unlike atoms of an element gives the sort that its note names. Unless the quantity names an element, that atom can be of another element from one member to the next, as the one that binds comes first. Outside metals each face has its own zero, its vacuum level, so a change of binding energy between faces includes that of their potentials, and spectra wouldn't show it as it stands. Members can differ in their site and coverage, and their own records have the known errors."], "members": [{"member": "bare Co(0001)", "note": "3d5/2 of I in EtI, bonded to C, and to 2 Co of the surface; counted from free EtI's I bonded to C; its sort is unchecked against measurements", "r²SCAN": -0.7, "RPBE": -1.0, "PBEsol": -0.76}, {"member": "bare Cu(111)", "note": "3d5/2 of I in EtI, bonded to C, and to 2 Cu of the surface; counted from free EtI's I bonded to C; its sort is unchecked against measurements", "r²SCAN": -1.0, "RPBE": -1.29, "PBEsol": -1.06}, {"member": "bare Mo(110)", "note": "3d5/2 of I in EtI, bonded to C, and to 3 Mo of the surface; counted from free EtI's I bonded to C; its sort is unchecked against measurements", "r²SCAN": -1.07, "RPBE": -1.28, "PBEsol": -1.05}, {"member": "bare Ru(0001)", "note": "3d5/2 of I in EtI, bonded to C, and to 3 Ru of the surface; counted from free EtI's I bonded to C; its sort is unchecked against measurements", "r²SCAN": -0.62, "RPBE": -0.83, "PBEsol": -0.6}, {"member": "bare W(110)", "note": "3d5/2 of I in EtI, bonded to C, and to 2 W of the surface; counted from free EtI's I bonded to C; its sort is unchecked against measurements", "r²SCAN": -0.61, "RPBE": -0.86, "PBEsol": -0.7}], "agreement": {"margin": 0.1, "all methods": {"on_each_member's_sign": {"agree": 5, "disagree": 0}, "on_each_pair's_order": {"agree": 6, "disagree": 0, "too_close_to_tell": 4}}, "RPBE against r²SCAN": {"on_each_member's_sign": {"agree": 5, "disagree": 0}, "on_each_pair's_order": {"agree": 6, "disagree": 0, "too_close_to_tell": 4}, "mean_difference": -0.252, "mean_absolute_difference_as_percent_of_the_mean_size": 31.5, "mean_absolute_difference_in_changes_between_members_as_percent_of_their_mean_size": 20.0}, "PBEsol against r²SCAN": {"on_each_member's_sign": {"agree": 5, "disagree": 0}, "on_each_pair's_order": {"agree": 6, "disagree": 0, "too_close_to_tell": 4}, "mean_difference": -0.034, "mean_absolute_difference_as_percent_of_the_mean_size": 6.3, "mean_absolute_difference_in_changes_between_members_as_percent_of_their_mean_size": 23.1}}}, {"quantity": "C 1s binding energy from the Fermi level, in eV", "methods_and_checks": ["Plane-wave PAW DFT in VASP 6.6.1, as the difference of total energies with and without a core hole, corrected on a surface for the hole's periodic images. Each functional takes the same structure, which r²SCAN+rVV10 in our DFT code relaxed, mostly from a learned potential's proposal. Each element's binding energies are tied to one measured line, so the functionals' agreement on their size shows little, and it's their changes between members that test them. The runs have a frozen core, and on our test molecules r²SCAN's 2p shifts of Al, Si, P and S were on average 6 to 7% larger than all-electron PySCF's, by up to 0.6 eV, and some metals' were off by as large a share or more. A small shift whose initial- and final-state parts nearly cancel can be off by a larger one. A member with unlike atoms of an element gives the sort that its note names. Unless the quantity names an element, that atom can be of another element from one member to the next, as the one that binds comes first. Outside metals each face has its own zero, its vacuum level, so a change of binding energy between faces includes that of their potentials, and spectra wouldn't show it as it stands. Members can differ in their site and coverage, and their own records have the known errors."], "members": [{"member": "bare Co(0001)", "note": "1s of C in EtI, bonded to 2 H, C and I; its sort is unchecked against measurements", "r²SCAN": 284.08, "RPBE": 284.1, "PBEsol": 284.18}, {"member": "bare Cu(111)", "note": "1s of C in EtI, bonded to 2 H, C and I; its sort is unchecked against measurements", "r²SCAN": 284.34, "RPBE": 284.31, "PBEsol": 284.39}, {"member": "bare Mo(110)", "note": "1s of C in EtI, bonded to 2 H, C and I; its sort is unchecked against measurements", "r²SCAN": 283.75, "RPBE": 283.78, "PBEsol": 283.87}, {"member": "bare Ru(0001)", "note": "1s of C in EtI, bonded to 2 H, C and I; its sort is unchecked against measurements", "r²SCAN": 283.91, "RPBE": 283.9, "PBEsol": 283.97}, {"member": "bare W(110)", "note": "1s of C in EtI, bonded to 2 H, C and I; its sort is unchecked against measurements", "r²SCAN": 283.96, "RPBE": 283.97, "PBEsol": 284.05}], "agreement": {"margin": 0.1, "all methods": {"on_each_member's_sign": {"agree": 5, "disagree": 0}, "on_each_pair's_order": {"agree": 8, "disagree": 0, "too_close_to_tell": 2}}, "RPBE against r²SCAN": {"on_each_member's_sign": {"agree": 5, "disagree": 0}, "on_each_pair's_order": {"agree": 9, "disagree": 0, "too_close_to_tell": 1}, "mean_difference": 0.004, "mean_absolute_difference_as_percent_of_the_mean_size": 0.0, "mean_absolute_difference_in_changes_between_members_as_percent_of_their_mean_size": 11.1}, "PBEsol against r²SCAN": {"on_each_member's_sign": {"agree": 5, "disagree": 0}, "on_each_pair's_order": {"agree": 8, "disagree": 0, "too_close_to_tell": 2}, "mean_difference": 0.084, "mean_absolute_difference_as_percent_of_the_mean_size": 0.0, "mean_absolute_difference_in_changes_between_members_as_percent_of_their_mean_size": 13.3}}}, {"quantity": "shift from free EtI's C bonded to 2 H, C and I, in eV", "methods_and_checks": ["Plane-wave PAW DFT in VASP 6.6.1, as the difference of total energies with and without a core hole, corrected on a surface for the hole's periodic images. Each functional takes the same structure, which r²SCAN+rVV10 in our DFT code relaxed, mostly from a learned potential's proposal. Each element's binding energies are tied to one measured line, so the functionals' agreement on their size shows little, and it's their changes between members that test them. The runs have a frozen core, and on our test molecules r²SCAN's 2p shifts of Al, Si, P and S were on average 6 to 7% larger than all-electron PySCF's, by up to 0.6 eV, and some metals' were off by as large a share or more. A small shift whose initial- and final-state parts nearly cancel can be off by a larger one. A member with unlike atoms of an element gives the sort that its note names. Unless the quantity names an element, that atom can be of another element from one member to the next, as the one that binds comes first. Outside metals each face has its own zero, its vacuum level, so a change of binding energy between faces includes that of their potentials, and spectra wouldn't show it as it stands. Members can differ in their site and coverage, and their own records have the known errors."], "members": [{"member": "bare Co(0001)", "note": "1s of C in EtI, bonded to 2 H, C and I; counted from free EtI's C bonded to 2 H, C and I; its sort is unchecked against measurements", "r²SCAN": -2.54, "RPBE": -2.62, "PBEsol": -2.38}, {"member": "bare Cu(111)", "note": "1s of C in EtI, bonded to 2 H, C and I; counted from free EtI's C bonded to 2 H, C and I; its sort is unchecked against measurements", "r²SCAN": -2.45, "RPBE": -2.59, "PBEsol": -2.35}, {"member": "bare Mo(110)", "note": "1s of C in EtI, bonded to 2 H, C and I; counted from free EtI's C bonded to 2 H, C and I; its sort is unchecked against measurements", "r²SCAN": -3.26, "RPBE": -3.28, "PBEsol": -3.05}, {"member": "bare Ru(0001)", "note": "1s of C in EtI, bonded to 2 H, C and I; counted from free EtI's C bonded to 2 H, C and I; its sort is unchecked against measurements", "r²SCAN": -2.68, "RPBE": -2.74, "PBEsol": -2.52}, {"member": "bare W(110)", "note": "1s of C in EtI, bonded to 2 H, C and I; counted from free EtI's C bonded to 2 H, C and I; its sort is unchecked against measurements", "r²SCAN": -2.76, "RPBE": -2.86, "PBEsol": -2.7}], "agreement": {"margin": 0.1, "all methods": {"on_each_member's_sign": {"agree": 5, "disagree": 0}, "on_each_pair's_order": {"agree": 8, "disagree": 0, "too_close_to_tell": 2}}, "RPBE against r²SCAN": {"on_each_member's_sign": {"agree": 5, "disagree": 0}, "on_each_pair's_order": {"agree": 8, "disagree": 0, "too_close_to_tell": 2}, "mean_difference": -0.08, "mean_absolute_difference_as_percent_of_the_mean_size": 2.9, "mean_absolute_difference_in_changes_between_members_as_percent_of_their_mean_size": 15.2}, "PBEsol against r²SCAN": {"on_each_member's_sign": {"agree": 5, "disagree": 0}, "on_each_pair's_order": {"agree": 8, "disagree": 0, "too_close_to_tell": 2}, "mean_difference": 0.138, "mean_absolute_difference_as_percent_of_the_mean_size": 5.0, "mean_absolute_difference_in_changes_between_members_as_percent_of_their_mean_size": 19.6}}}, {"quantity": "shift from free EtI's C bonded to 3 H and C, in eV", "methods_and_checks": ["Plane-wave PAW DFT in VASP 6.6.1, as the difference of total energies with and without a core hole, corrected on a surface for the hole's periodic images. Each functional takes the same structure, which r²SCAN+rVV10 in our DFT code relaxed, mostly from a learned potential's proposal. Each element's binding energies are tied to one measured line, so the functionals' agreement on their size shows little, and it's their changes between members that test them. The runs have a frozen core, and on our test molecules r²SCAN's 2p shifts of Al, Si, P and S were on average 6 to 7% larger than all-electron PySCF's, by up to 0.6 eV, and some metals' were off by as large a share or more. A small shift whose initial- and final-state parts nearly cancel can be off by a larger one. A member with unlike atoms of an element gives the sort that its note names. Unless the quantity names an element, that atom can be of another element from one member to the next, as the one that binds comes first. Outside metals each face has its own zero, its vacuum level, so a change of binding energy between faces includes that of their potentials, and spectra wouldn't show it as it stands. Members can differ in their site and coverage, and their own records have the known errors."], "members": [{"member": "bare Co(0001)", "note": "1s of C in EtI, bonded to 3 H and C; counted from free EtI's C bonded to 3 H and C; its own record has a doubt; its sort is unchecked against measurements. With a hole in every cell the work function is under 2 eV, so the species probably draws too many electrons.", "r²SCAN": -1.03, "RPBE": -1.22, "PBEsol": -1.07}, {"member": "bare Cu(111)", "note": "1s of C in EtI, bonded to 3 H and C; counted from free EtI's C bonded to 3 H and C; its sort is unchecked against measurements", "r²SCAN": -1.12, "RPBE": -1.32, "PBEsol": -1.18}, {"member": "bare Mo(110)", "note": "1s of C in EtI, bonded to 3 H and C; counted from free EtI's C bonded to 3 H and C; its sort is unchecked against measurements", "r²SCAN": -1.78, "RPBE": -1.92, "PBEsol": -1.75}, {"member": "bare Ru(0001)", "note": "1s of C in EtI, bonded to 3 H and C; counted from free EtI's C bonded to 3 H and C; its sort is unchecked against measurements", "r²SCAN": -1.22, "RPBE": -1.35, "PBEsol": -1.2}, {"member": "bare W(110)", "note": "1s of C in EtI, bonded to 3 H and C; counted from free EtI's C bonded to 3 H and C; its sort is unchecked against measurements", "r²SCAN": -1.28, "RPBE": -1.43, "PBEsol": -1.33}], "agreement": {"margin": 0.1, "all methods": {"on_each_member's_sign": {"agree": 5, "disagree": 0}, "on_each_pair's_order": {"agree": 7, "disagree": 0, "too_close_to_tell": 3}}, "RPBE against r²SCAN": {"on_each_member's_sign": {"agree": 5, "disagree": 0}, "on_each_pair's_order": {"agree": 7, "disagree": 0, "too_close_to_tell": 3}, "mean_difference": -0.162, "mean_absolute_difference_as_percent_of_the_mean_size": 12.6, "mean_absolute_difference_in_changes_between_members_as_percent_of_their_mean_size": 11.4}, "PBEsol against r²SCAN": {"on_each_member's_sign": {"agree": 5, "disagree": 0}, "on_each_pair's_order": {"agree": 7, "disagree": 0, "too_close_to_tell": 3}, "mean_difference": -0.02, "mean_absolute_difference_as_percent_of_the_mean_size": 3.1, "mean_absolute_difference_in_changes_between_members_as_percent_of_their_mean_size": 15.1}}}, {"quantity": "shift from the substrate's own line, of a surface atom that the species has changed, in eV", "methods_and_checks": ["Plane-wave PAW DFT in VASP 6.6.1, as the difference of total energies with and without a core hole, corrected on a surface for the hole's periodic images. Each functional takes the same structure, which r²SCAN+rVV10 in our DFT code relaxed, mostly from a learned potential's proposal. Each element's binding energies are tied to one measured line, so the functionals' agreement on their size shows little, and it's their changes between members that test them. The runs have a frozen core, and on our test molecules r²SCAN's 2p shifts of Al, Si, P and S were on average 6 to 7% larger than all-electron PySCF's, by up to 0.6 eV, and some metals' were off by as large a share or more. A small shift whose initial- and final-state parts nearly cancel can be off by a larger one. A member with unlike atoms of an element gives the sort that its note names. Unless the quantity names an element, that atom can be of another element from one member to the next, as the one that binds comes first. Outside metals each face has its own zero, its vacuum level, so a change of binding energy between faces includes that of their potentials, and spectra wouldn't show it as it stands. Members can differ in their site and coverage, and their own records have the known errors."], "members": [{"member": "bare Co(0001)", "note": "2p3/2 of surface Co bonded to 9 Co, and to I of the species; its own record has a doubt; its sort is unchecked against measurements", "r²SCAN": -0.14, "RPBE": -0.17, "PBEsol": -0.19}, {"member": "bare Cu(111)", "note": "2p3/2 of surface Cu bonded to 9 Cu, and to I of the species; its sort is unchecked against measurements", "r²SCAN": -0.1, "RPBE": -0.11, "PBEsol": -0.11}, {"member": "bare Mo(110)", "note": "3d5/2 of surface Mo bonded to 10 Mo, and to I of the species; its sort is unchecked against measurements", "r²SCAN": -0.17, "RPBE": -0.19, "PBEsol": -0.18}, {"member": "bare Ru(0001)", "note": "3d5/2 of surface Ru bonded to 9 Ru, and to I of the species; its sort is unchecked against measurements", "r²SCAN": -0.31, "RPBE": -0.3, "PBEsol": -0.28}, {"member": "bare W(110)", "note": "4f7/2 of surface W bonded to 10 W, and to I of the species; its sort is unchecked against measurements", "r²SCAN": -0.2, "RPBE": -0.19, "PBEsol": -0.18}], "agreement": {"margin": 0.1, "all methods": {"on_each_member's_sign": {"agree": 4, "disagree": 0, "too_close_to_tell": 1}, "on_each_pair's_order": {"agree": 1, "disagree": 0, "too_close_to_tell": 9}}, "RPBE against r²SCAN": {"on_each_member's_sign": {"agree": 4, "disagree": 0, "too_close_to_tell": 1}, "on_each_pair's_order": {"agree": 4, "disagree": 0, "too_close_to_tell": 6}, "mean_difference": -0.008, "mean_absolute_difference_as_percent_of_the_mean_size": 8.7, "mean_absolute_difference_in_changes_between_members_as_percent_of_their_mean_size": null}, "PBEsol against r²SCAN": {"on_each_member's_sign": {"agree": 4, "disagree": 0, "too_close_to_tell": 1}, "on_each_pair's_order": {"agree": 1, "disagree": 0, "too_close_to_tell": 9}, "mean_difference": -0.004, "mean_absolute_difference_as_percent_of_the_mean_size": 13.0, "mean_absolute_difference_in_changes_between_members_as_percent_of_their_mean_size": null}}}]}